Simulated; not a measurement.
{"material": "amorphous SiO₂/largely crystalline HfO₂ with an oxide layer of 75% Ta and 25% Y", "family": "dipole layers between amorphous silica and largely crystalline hafnia", "design": {"dopant": "Ta", "codopant": "Y", "share": 25}, "added_cations_1e14_per_cm2": {"Ta": 5.44, "Y": 1.81}, "method": "Learned potentials made this structure. NEP89 quenched the two films, and PET-MAD relaxed them, and then, with every mass set to 25 u, melted the middle of the stack at 5000 K, held it at 3200 K for 4.5 ps, cooled it to 1400 K in 9 ps and then to 100 K, and relaxed it. r²SCAN at 500 eV (PAW, Γ point, dipole correction) then relaxed it for up to 12 steps, towards 0.12 eV/Å. Atoms tagged 0 stayed where the potentials put them, and those tagged 2 moved as one body. The undoped stacks' and crystalline oxides' values were calculated beforehand in the DFT code, with the same PAW files. A threshold shift is the vacuum step of a blank, which is the same stack with a layer of HfO₂, less this stack's.", "check_against_measurements": "This method missed its check: for six elements, differences between mean shifts were 0.32 V off, where 0.25 was allowed and predicting no change gives 0.44. That supports a large change's direction, and not its size. The other quantities are unchecked. Measured with Y alone, in other stacks: −0.14 V for 0.1 nm of its oxide, and −0.22 V for 0.7 nm (Zheng et al., IEEE Transactions on Electron Devices, 2022).", "limits": "There is no silicon channel, gate metal or fixed charge, and the layer was put at the interface by hand. The potentials have no explicit long-range electrostatics. PET-MAD's energies favour large dipoles more than r²SCAN's do, so it probably exaggerates differences between layers. The slab's free faces can set its gap. The melt's height is fixed by an assumed volume for each oxide, which the added thickness mostly repeats.", "note": "This is one small glass. Its step scatters from glass to glass by 0.6 to 1.2 V, depending on the layer, so only the mean of many is a prediction. A state's shares are as the DFT code divides it among the atoms, and another division would give other shares.", "zero_of_the_shifts": "The blank only adds HfO₂ to HfO₂, which should shift nothing, yet its vacuum step lies 0.26 ± 0.05 V from that of the stack with no layer, for an unknown cause. So the zero of these shifts is unsure by about that much, and those from the blank were mostly more negative than the measured ones. This layer's mean shift is negative from the blank and positive from the stack with no layer, so the calculation doesn't show which way it moves a threshold.", "threshold_shift_of_all_cells_V": {"mean": -0.207, "standard_error": 0.069, "cells": 126, "mean_from_the_stack_with_no_layer": 0.056}, "r2SCAN": {"vacuum_step_hafnia_less_silica_eV": -1.641, "slab_gap_eV": 3.848, "highest_filled_state_shares": {"Si": 0.02, "O": 0.95, "Hf": 0.01, "Ta": 0.01, "Y": 0.01}, "lowest_empty_state_shares": {"Si": 0.01, "O": 0.34, "Hf": 0.02, "Ta": 0.62, "Y": 0.0}, "threshold_shift_V": 0.014, "largest_force_left_eV_per_angstrom": 0.027, "dopants": {"Ta": {"effective_coordination_number": 5.15, "oxygen_bond_angstrom": 1.945, "share_of_its_oxygens_on_Si": 0.42, "share_of_its_oxygens_on_Hf": 0.35}, "Y": {"effective_coordination_number": 4.51, "oxygen_bond_angstrom": 2.2, "share_of_its_oxygens_on_Si": 0.25, "share_of_its_oxygens_on_Hf": 0.38}}, "Si_O_Si_bridges": 42, "oxygens_on_one_Si": 12, "O_O_bonds": 0}, "structure_from_the_learned_potentials": {"cell_angstrom": [10.5, 10.5, 30.0], "elements": "Si Si O O Si O O Si O Si Si Si O O O O Si Si O O O O Si O O O O O Si O Si O O O O O Si O Si O Si O O O O O O O O O Si O Si Si Si Si O Si O O O O O Si Si O O O O O O Si O O O O O O Hf O O O O O Hf O O Hf O Hf O O Hf O O O Hf Hf O Hf Hf O O Hf O O O O Hf Hf O Hf Hf Hf O O O O Hf O O O O O O O Hf O Hf Hf O O Hf O O O O Hf Hf Hf O Hf O O O Ta Ta O Ta O O Y Ta O Ta O O O O O O O O Ta O O Y O O O", "tags": "10011110111001011101001010100101101010011100011111101000111000010011101011221221211222222111112112122221121222212121111222111111212221212121112211111111111111111111111111", "positions_angstrom": [[6.649, 6.068, 13.74], [10.06, 7.42, 6.503], [2.42, 7.739, 7.641], [3.46, 8.192, 10.01], [1.052, 3.192, 13.402], [8.123, 1.977, 9.908], [5.379, 6.496, 10.453], [6.4, 3.985, 7.049], [6.447, 0.263, 11.248], [2.706, 1.095, 12.15], [7.34, 3.958, 15.66], [7.18, 6.887, 6.196], [9.618, 8.591, 7.554], [4.147, 0.534, 12.477], [2.889, 2.609, 8.565], [0.558, 9.914, 10.489], [10.442, 4.116, 10.898], [7.774, 3.584, 9.726], [6.654, 5.325, 6.106], [1.391, 4.676, 13.821], [2.307, 5.9, 5.845], [6.117, 7.909, 5.466], [5.402, 4.972, 11.027], [0.992, 3.598, 7.039], [4.111, 4.273, 10.257], [8.722, 7.001, 5.637], [8.842, 8.476, 15.358], [6.251, 1.048, 8.613], [8.091, 9.01, 7.919], [5.783, 5.275, 12.61], [3.432, 8.661, 8.491], [2.416, 1.083, 10.595], [1.495, 0.167, 12.941], [0.709, 1.144, 8.486], [6.507, 3.876, 10.644], [4.889, 4.062, 7.618], [9.052, 7.965, 13.768], [2.571, 5.163, 8.32], [4.986, 8.916, 6.091], [9.598, 9.253, 12.82], [1.605, 0.219, 9.488], [8.763, 3.365, 16.209], [0.806, 8.001, 5.598], [0.138, 6.085, 7.263], [6.625, 2.439, 6.468], [6.112, 10.035, 13.903], [6.33, 2.856, 15.165], [3.281, 6.492, 12.058], [0.696, 5.477, 11.311], [8.965, 4.446, 10.38], [4.269, 7.451, 11.192], [2.778, 10.134, 8.484], [0.539, 9.499, 12.082], [1.266, 2.675, 8.374], [3.678, 4.028, 8.685], [6.469, 0.862, 6.988], [5.019, 8.598, 12.036], [5.504, 10.107, 12.432], [7.665, 5.066, 14.529], [7.447, 4.266, 8.248], [7.717, 10.283, 6.932], [4.834, 8.659, 7.697], [3.55, 8.438, 5.404], [7.205, 0.596, 9.858], [1.484, 5.181, 7.094], [7.299, 7.582, 7.682], [0.672, 3.415, 9.668], [7.944, 9.695, 9.399], [10.426, 3.145, 12.229], [5.354, 0.035, 6.063], [3.666, 7.583, 16.904], [2.321, 7.546, 6.026], [2.399, 2.623, 19.049], [5.138, 2.798, 18.761], [3.629, 4.352, 24.545], [6.074, 7.846, 24.592], [7.777, 0.703, 20.695], [6.394, 6.094, 22.78], [7.511, 0.846, 23.06], [2.535, 6.116, 18.988], [3.673, 6.091, 22.584], [2.636, 9.604, 19.015], [5.075, 7.753, 20.613], [8.928, 9.594, 22.584], [7.512, 4.346, 23.066], [8.882, 7.847, 24.541], [3.628, 0.847, 24.536], [2.262, 7.844, 23.062], [6.069, 0.842, 24.585], [1.292, 4.475, 19.112], [4.986, 1.0, 20.589], [5.559, 6.554, 14.872], [9.164, 9.566, 20.403], [7.794, 6.048, 19.069], [8.876, 0.848, 24.537], [3.429, 1.639, 15.155], [1.278, 7.821, 19.295], [10.176, 6.094, 24.169], [10.344, 7.918, 20.723], [2.263, 4.346, 23.066], [4.927, 9.592, 24.164], [6.393, 2.596, 22.778], [1.148, 9.595, 22.782], [6.563, 4.386, 19.245], [0.842, 3.984, 17.145], [6.073, 4.341, 24.596], [1.45, 1.141, 16.971], [8.921, 2.6, 22.584], [4.925, 6.093, 24.172], [2.259, 0.846, 23.065], [3.672, 2.602, 22.586], [9.192, 6.062, 20.487], [7.514, 7.844, 23.066], [3.839, 2.703, 20.476], [1.144, 6.094, 22.775], [10.35, 0.802, 20.704], [5.087, 4.403, 20.688], [7.813, 7.94, 20.87], [9.106, 2.493, 20.436], [8.88, 4.352, 24.542], [3.676, 9.592, 22.58], [1.142, 2.595, 22.775], [2.54, 0.854, 20.948], [5.676, 9.615, 19.178], [2.517, 4.391, 20.92], [0.072, 6.136, 19.032], [1.366, 0.806, 19.282], [9.371, 0.556, 16.65], [10.175, 9.594, 24.171], [3.908, 6.104, 20.481], [0.824, 7.842, 24.592], [0.818, 0.846, 24.594], [4.924, 2.595, 24.171], [10.295, 4.168, 20.487], [0.823, 4.342, 24.592], [7.804, 4.308, 20.942], [3.632, 7.845, 24.534], [4.045, 9.582, 20.483], [10.174, 2.595, 24.169], [6.576, 7.788, 19.097], [5.254, 6.056, 18.732], [6.306, 1.056, 19.042], [6.398, 9.593, 22.772], [8.922, 6.096, 22.584], [0.71, 7.812, 17.202], [1.912, 0.666, 15.201], [5.037, 6.177, 16.694], [1.42, 8.191, 12.174], [10.325, 2.509, 16.753], [10.212, 6.863, 13.64], [7.678, 2.657, 18.973], [5.483, 9.539, 15.857], [2.133, 8.111, 15.933], [2.235, 6.96, 14.583], [9.622, 9.275, 16.928], [7.613, 7.321, 13.283], [0.128, 9.664, 18.768], [0.752, 9.538, 15.496], [10.263, 2.199, 18.651], [6.561, 4.685, 16.971], [5.772, 0.765, 17.122], [3.88, 4.776, 16.534], [2.566, 7.839, 20.938], [1.46, 6.372, 12.814], [6.256, 7.825, 17.089], [8.317, 9.009, 18.423], [4.712, 2.715, 16.491], [0.616, 2.234, 14.731], [2.419, 2.532, 12.809], [3.226, 9.649, 15.379]]}, "structure_after_r2SCAN": {"cell_angstrom": [10.5, 10.5, 30.0], "elements": "Si Si O O Si O O Si O Si Si Si O O O O Si Si O O O O Si O O O O O Si O Si O O O O O Si O Si O Si O O O O O O O O O Si O Si Si Si Si O Si O O O O O Si Si O O O O O O Si O O O O O O Hf O O O O O Hf O O Hf O Hf O O Hf O O O Hf Hf O Hf Hf O O Hf O O O O Hf Hf O Hf Hf Hf O O O O Hf O O O O O O O Hf O Hf Hf O O Hf O O O O Hf Hf Hf O Hf O O O Ta Ta O Ta O O Y Ta O Ta O O O O O O O O Ta O O Y O O O", "tags": "10011110111001011101001010100101101010011100011111101000111000010011101011221221211222222111112112122221121222212121111222111111212221212121112211111111111111111111111111", "positions_angstrom": [[6.885, 6.102, 13.563], [10.06, 7.42, 6.503], [2.42, 7.739, 7.641], [3.527, 8.2, 10.0], [1.246, 3.215, 13.287], [8.214, 1.974, 9.824], [5.469, 6.458, 10.311], [6.4, 3.985, 7.049], [6.564, 0.318, 11.231], [2.856, 1.1, 12.041], [7.656, 3.985, 15.416], [7.18, 6.887, 6.196], [9.618, 8.591, 7.554], [4.263, 0.476, 12.38], [2.889, 2.609, 8.565], [0.626, 9.905, 10.459], [10.473, 4.161, 10.877], [7.815, 3.569, 9.702], [6.654, 5.325, 6.106], [1.61, 4.69, 13.715], [2.307, 5.9, 5.845], [6.117, 7.909, 5.466], [5.474, 4.95, 10.941], [0.992, 3.598, 7.039], [4.13, 4.275, 10.244], [8.722, 7.001, 5.637], [9.047, 8.498, 15.239], [6.251, 1.048, 8.613], [8.091, 9.01, 7.919], [5.98, 5.314, 12.472], [3.432, 8.661, 8.491], [2.486, 1.094, 10.517], [1.651, 0.203, 12.859], [0.709, 1.144, 8.486], [6.501, 3.772, 10.579], [4.889, 4.062, 7.618], [9.24, 7.988, 13.664], [2.571, 5.163, 8.32], [4.986, 8.916, 6.091], [9.764, 9.285, 12.757], [1.626, 0.229, 9.458], [9.075, 3.417, 15.988], [0.806, 8.001, 5.598], [0.138, 6.085, 7.263], [6.625, 2.439, 6.468], [6.263, 9.996, 13.819], [6.669, 2.882, 14.876], [3.439, 6.466, 11.971], [0.758, 5.522, 11.243], [8.965, 4.453, 10.413], [4.414, 7.436, 11.1], [2.778, 10.134, 8.484], [0.703, 9.512, 12.04], [1.266, 2.675, 8.374], [3.678, 4.028, 8.685], [6.469, 0.862, 6.988], [5.212, 8.565, 11.922], [5.642, 10.079, 12.362], [7.952, 5.121, 14.306], [7.447, 4.266, 8.248], [7.717, 10.283, 6.932], [4.834, 8.659, 7.697], [3.55, 8.438, 5.404], [7.268, 0.618, 9.817], [1.484, 5.181, 7.094], [7.299, 7.582, 7.682], [0.661, 3.436, 9.64], [7.974, 9.696, 9.391], [10.549, 3.179, 12.193], [5.354, 0.035, 6.063], [4.015, 7.636, 16.703], [2.321, 7.546, 6.026], [2.736, 2.612, 18.816], [5.478, 2.777, 18.53], [3.977, 4.335, 24.302], [6.422, 7.829, 24.35], [8.11, 0.689, 20.464], [6.742, 6.077, 22.538], [7.859, 0.83, 22.818], [2.866, 6.107, 18.754], [4.021, 6.074, 22.342], [2.951, 9.594, 18.752], [5.41, 7.749, 20.393], [9.276, 9.577, 22.341], [7.859, 4.328, 22.824], [9.23, 7.83, 24.299], [3.976, 0.83, 24.293], [2.61, 7.826, 22.82], [6.417, 0.825, 24.343], [1.625, 4.46, 18.889], [5.331, 0.972, 20.345], [5.803, 6.555, 14.703], [9.504, 9.569, 20.189], [8.124, 6.031, 18.835], [9.223, 0.832, 24.294], [3.688, 1.695, 14.98], [1.598, 7.805, 19.08], [10.524, 6.077, 23.927], [10.678, 7.91, 20.5], [2.61, 4.329, 22.824], [5.275, 9.575, 23.921], [6.741, 2.58, 22.536], [1.496, 9.578, 22.54], [6.898, 4.364, 19.013], [1.149, 4.005, 16.928], [6.421, 4.324, 24.353], [1.73, 1.149, 16.791], [9.269, 2.583, 22.342], [5.273, 6.076, 23.929], [2.607, 0.829, 22.822], [4.02, 2.585, 22.343], [9.523, 6.047, 20.248], [7.862, 7.827, 22.823], [4.185, 2.682, 20.231], [1.491, 6.077, 22.532], [10.691, 0.803, 20.498], [5.431, 4.38, 20.465], [8.153, 7.921, 20.642], [9.441, 2.487, 20.202], [9.228, 4.335, 24.299], [4.023, 9.575, 22.337], [1.49, 2.578, 22.532], [2.888, 0.829, 20.698], [5.941, 9.591, 18.873], [2.865, 4.38, 20.676], [0.404, 6.122, 18.812], [1.686, 0.809, 19.05], [9.649, 0.591, 16.476], [10.522, 9.577, 23.929], [4.246, 6.087, 20.246], [1.172, 7.825, 24.349], [1.166, 0.829, 24.351], [5.272, 2.578, 23.928], [10.632, 4.162, 20.265], [1.17, 4.325, 24.35], [8.144, 4.293, 20.697], [3.979, 7.828, 24.292], [4.361, 9.571, 20.227], [10.521, 2.578, 23.926], [6.908, 7.778, 18.896], [5.58, 6.035, 18.534], [6.643, 1.034, 18.801], [6.746, 9.576, 22.53], [9.269, 6.08, 22.341], [0.99, 7.806, 17.011], [2.204, 0.683, 15.028], [5.315, 6.161, 16.517], [1.62, 8.231, 12.133], [10.618, 2.541, 16.552], [10.406, 6.887, 13.567], [8.014, 2.639, 18.732], [5.745, 9.473, 15.785], [2.424, 8.127, 15.777], [2.492, 6.957, 14.452], [9.921, 9.314, 16.742], [7.819, 7.375, 13.118], [0.439, 9.669, 18.562], [1.024, 9.55, 15.348], [10.595, 2.215, 18.456], [6.859, 4.665, 16.736], [6.101, 0.787, 16.886], [4.175, 4.749, 16.377], [2.907, 7.832, 20.693], [1.62, 6.383, 12.719], [6.618, 7.751, 16.895], [8.6, 9.06, 18.241], [5.084, 2.72, 16.24], [0.855, 2.24, 14.597], [2.599, 2.553, 12.668], [3.488, 9.679, 15.206]]}, "run_times": ["melt and quench of 2 cells with the learned potential PET-MAD, 64 runs (170 atoms): 2,291 to 6,774 s each on 4 vCPUs (AMD EPYC, Intel Xeon).", "r²SCAN relaxation, 128 runs (170 atoms): 118 to 1,296 s each on 16 vCPUs (AMD EPYC, Intel Xeon).", "HSE06 single point, 4 runs (170 atoms): 442 to 1,157 s each on 16 vCPUs (AMD EPYC)."]}